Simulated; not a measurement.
{"formula": "Ti4NbNi", "space_group": "P4/mmm", "property": "electric field gradients and quadrupole couplings", "method": {"name": "r²SCAN", "program": "our DFT code", "known_error": "In our tests on 74 crystals, none a known magnet or with a U, 83 quadrupole couplings lay typically 10% from the measured ones, but small ones can be far off, and in four salts with nearly degenerate d orbitals Fe's Mössbauer splittings were mostly 1.6 to 3 times too large."}, "notes": ["The gradients are for atoms at rest. Vzz is the tensor's principal value of largest size. A coupling is the size of eQVzz/h, for the isotope's tabulated quadrupole moment Q (Stone, IAEA, INDC(NDS)-0833, 2021). A site's number counts its element's sites in the structure's order.", "The gradient at Ni is less sure than the known error says. In our repeats of gradients over 0.3 × 10²¹ V/m² that passed our other checks, our DFT code's and VASP's sizes differed by over a quarter at 17 of 48 sites of Ni and 12 of 44 of Ir, against 4% of all others.", "The gradients are those of the magnetic state, whose order, uneven filling of the orbitals or slight distortion can give a site a gradient or an asymmetry that the structure's symmetry forbids. Where it makes a site's atoms differ, the largest is given. An NQR line leaves out the hyperfine field of that order, which would split it."], "caution": "Some of these results are doubtful; see the notes after them.", "values": {"sites": {"Ti1": {"Vzz_1e21_V_per_m2": 1.14, "asymmetry": 0.0, "isotope": "49Ti", "quadrupole_coupling_size_MHz": 6.81, "highest_NQR_line_MHz": 1.46}, "Ti2": {"Vzz_1e21_V_per_m2": 0.74, "asymmetry": 0.0, "isotope": "49Ti", "quadrupole_coupling_size_MHz": 4.39, "highest_NQR_line_MHz": 0.941}, "Nb": {"Vzz_1e21_V_per_m2": -0.64, "asymmetry": 0.0, "Vzz_axis": "along c", "isotope": "93Nb", "quadrupole_coupling_size_MHz": 4.96, "highest_NQR_line_MHz": 0.826}, "Ni": {"Vzz_1e21_V_per_m2": -1.14, "asymmetry": 0.0, "isotope": "61Ni", "quadrupole_coupling_size_MHz": 4.48, "highest_NQR_line_MHz": 2.24}}}, "structure": {"cell": {"a": 2.947, "c": 11.092}, "sites": [["Ti", "2g", 0, 0, 0.3599], ["Ti", "2h", 0.5, 0.5, 0.1904], ["Nb", "1a", 0, 0, 0], ["Ni", "1d", 0.5, 0.5, 0.5]], "relaxed_in": "r²SCAN", "starting_structure": "a calculated one from the Alexandria database"}, "ground_state": {"method": "r²SCAN", "program": "our DFT code", "energy_above_hull_meV_per_atom": 63, "magnetic_order": "antiferromagnetic", "kind_of_order_is_decided_in_this_method": false}, "notes_on_the_results": {"notes": ["At Nb, a coarser mesh of k-points changes the gradient by 8%.", "By Löwdin's projections, Nb's d orbitals hold 4.53 electrons, and dxy + dx²−y² − (dxz + dyz)/2 − dz² is −0.02, with z along the axis of Vzz. These counts move charge from anions to cations, so they compare only between sites with like neighbours, and to about 0.03 electron. A positive imbalance makes Vzz more positive, but uneven p orbitals, which aren't counted, often outweigh it.", "At Ti1, Ti2 and Ni, a coarser mesh of k-points may change the gradient by up to a quarter, or by 0.04 × 10²¹ V/m² where it is small.", "The remaining notes are on the crystal's structure and ground state.", "The magnetic order is undecided, since the lowest states are too close to rank with confidence. DFT often gives a metal weak moments that the real one lacks, so this one's may not be real."]}, "run_times": {"this_property": ["Our DFT code, r²SCAN single point with electric field gradients, 2 runs (12 atoms, spin-polarised): 69 s (1,125 k-points) and 69 s (576 k-points) on 16 vCPUs (AMD EPYC).", "Our DFT code, r²SCAN single point (12 atoms, 576 k-points, spin-polarised): 54 s on 16 vCPUs (AMD EPYC).", "Together these used 51 vCPU-minutes."]}}